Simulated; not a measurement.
{"formula": "BaWO4", "space_group": "P2_1/c", "property": "point defect", "of": {"defect": "interstitial Ba"}, "method": {"name": "HSE06 supercell at one k-point, with the atoms held where r²SCAN left them after a search in PBEsol, and corrected for its size", "program": "VASP 6.6.1, with our DFT code for the band gap and the permittivities, and pydefect 0.10.1 for the correction", "known_error": "This sort of defect wasn't checked systematically, but donors' levels deeper than 0.1 eV were 0.3 eV from measured ones on average, and anion vacancies' 0.5 eV."}, "notes": ["Charges from +2 to −2 were calculated, in a supercell of 96 atoms whose images lie 10.4 Å apart. There, at one mean-value k-point, away from Γ, VASP relaxed eleven defect structures with PBEsol, and then, with r²SCAN, the best at each charge that the defect held. A relaxation stops, often at its first step in the second functional, once it is predicted to gain under 4 meV more in the first or 8 meV in the second, and that gain is counted. One that runs out of steps may have up to 50 meV left. The size correction (after Kumagai and Oba) uses a static permittivity of 13.5 to 18.4 by axis.", "Only its likeliest places were calculated, so a lower one may have been missed. Only the nearest neighbours are listed, so longer bonds may be left out.", "In such a compound of W, HSE06's gap may be too wide as well as too narrow, and the levels' depths err with it.", "The remaining notes are on the crystal's structure and ground state.", "A real form can lie above another if it is made at high pressure or temperature. DFT can also misrank two forms, as r²SCAN puts rutile above anatase, and hcp Co above bcc.", "In a wide-gap oxide of Ti, V, Nb, Ta, Mo or W, the gap in r²SCAN is typically 0 to 15% below the measured edge of absorption, by our tests."], "caution": "Some of these results are doubtful; see the notes after them.", "structure": {"cell": {"a": 7.513, "b": 7.168, "c": 14.758, "beta": 116.23}, "sites": [["Ba", "4e", -0.0002, 0.1539, 0.1574], ["Ba", "4e", 0.4969, 0.5633, 0.8536], ["W", "4e", 0.0112, 0.1563, 0.4186], ["W", "4e", 0.4269, 0.5546, 0.5838], ["O", "4e", 0.1237, 0.0736, 0.5746], ["O", "4e", 0.1437, 0.7515, 0.7056], ["O", "4e", 0.1606, 0.1358, 0.974], ["O", "4e", 0.1779, 0.0232, 0.3875], ["O", "4e", 0.2235, 0.7264, 0.5465], ["O", "4e", 0.3797, 0.0856, 0.1718], ["O", "4e", 0.374, 0.1885, 0.83], ["O", "4e", 0.4223, 0.635, 0.4464]], "relaxed_in": "r²SCAN", "starting_structure": "a calculated one from the Materials Project"}, "values": {"host_band_gap_eV": 5.13, "stable_charges": [2, 1, 0], "further_charges_may_be_stable": true, "transition_levels": [{"charges": "+2/+1", "above_valence_band_eV": 4.07, "below_conduction_band_eV": 1.07}, {"charges": "+1/0", "above_valence_band_eV": null, "below_conduction_band_eV": null}]}, "ground_state": {"method": "r²SCAN", "program": "our DFT code", "energy_above_hull_meV_per_atom": 35, "magnetic_order": "none"}, "notes_on_the_results": {"notes": ["VASP then ran HSE06 on two of the defect's structures and on the perfect cell, with the atoms held. Those are the states that were stable in r²SCAN or might become so, and the hybrid hasn't tested any other charge. The valence-band top is the perfect cell's highest level, moved by r²SCAN's step from its k-point to the true top, and the gap of 5.1 eV is HSE06's by our DFT code. These values leave out spin–orbit coupling, which narrows the ground state's gap by 0.06 eV.", "As the Fermi level rises through the gap, the defect's charge goes from +2 to +1, then 0. (+2/+1) lies 4.07 eV above the valence-band top and 1.07 eV below the conduction-band bottom. (+1/0) isn't settled: at a charge of 0, a further electron may well be held like the one before it, but this method can't show by how much. It isn't known whether the defect can turn negative.", "Counting from the valence-band top, the study from r²SCAN's energies, in the same gap, has (+2/+1) at 3.85 eV; (+1/0) not settled. That study's energy at a charge of +1 isn't plain r²SCAN's, whose self-interaction tends to spread a carrier. The trapped electron's energy is taken from its orbital, as calculated in the same structure without that carrier.", "At a charge of +2, it has 9 O at 2.48 to 3.02 Å, and one O atom has moved 1.4 Å away from it. At a charge of +1, with one unpaired electron and 72% of the atoms' spin on one W, it has 9 O at 2.52 to 3.01 Å and 1 W at 3.03 Å, and one O atom has moved 1.5 Å away from it.", "With self-interaction taken out, the study in r²SCAN traps an electron 1.28 eV from the conduction-band bottom, at a charge of +1. Methods can differ by half an eV or more on such a carrier, even on one structure.", "The remaining notes are on the crystal's structure and ground state.", "The crystal lies 35 meV per atom above another structure of this formula, one from the Materials Project in space group I4_1/a."]}, "run_times": {"this_property": ["Our DFT code, r²SCAN single point (48 atoms, 18 k-points): 12 s on 16 vCPUs (AMD EPYC).", "Our DFT code, HSE06 single point with band energies (48 atoms, 8 k-points, bands at 1 k-point): 2.3 min on 32 vCPUs (AMD EPYC).", "Our DFT code, r²SCAN single point with band energies (48 atoms, 32 k-points, bands at 4 k-points): 16 s on 16 vCPUs (AMD EPYC).", "Our DFT code, r²SCAN DFPT Γ-point phonons, permittivity and Born charges with their ground state (48 atoms, 18 k-points, further k-points of its own for the field's response): 4.6 min on 16 vCPUs (AMD EPYC).", "pydefect, finite-size charge corrections, 22 runs: 2 to 7 s each on 4 vCPUs, summing to 73 s.", "Its runs, timed or not, include those on the perfect crystal, and the semilocal search for the defect's structures."]}}